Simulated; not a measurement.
{"formula": "MnNiRh14", "space_group": "P4/mmm", "property": "magnetocrystalline anisotropy and orbital moments", "method": {"name": "r²SCAN with spin–orbit coupling, in the projected form, by second variation, summed by tetrahedra", "program": "dft", "known_error": "On 20 ferromagnetic metals in our tests, given their measured structures and orders, it had the measured easy direction for 16 and the anisotropy constant within a factor of two for 10, but another order can reverse its sign. r²SCAN has no unique form for spins that can tilt. On 60 random magnets with small cells, in the DFT code but with smearing, older PAW data and coarser k-meshes, the spin–orbit part in its multicollinear form, which we trust less, differed from the projected form's by a median of 21%, and had the other sign for 6. In the projected form, second variation came within 10% of self-consistent runs for 56 of the 58 of those that had both."}, "notes": ["In the calculated order, spins are opposed in all of the Mn–Ni pairs at 3.79 Å and in none of the Mn–Mn pairs at 5.35 Å. The real crystal's pattern can be another.", "The anisotropy is for 0 K, and includes the dipolar energy. We haven't tested the orbital moments against measurements.", "An element's sites are numbered as they come in the structure.", "The remaining notes are on the crystal's structure and ground state.", "r²SCAN can give a metal moments that are too large, or that the real one lacks, and can choose the wrong order."], "structure": {"cell": {"a": 5.354, "c": 7.579}, "sites": [["Mn", "1a", 0, 0, 0], ["Ni", "1c", 0.5, 0.5, 0], ["Rh", "1b", 0, 0, 0.5], ["Rh", "1d", 0.5, 0.5, 0.5], ["Rh", "2e", 0, 0.5, 0.5], ["Rh", "2f", 0, 0.5, 0], ["Rh", "8r", 0.2511, 0.2511, 0.2483]], "relaxed_in": "r²SCAN", "starting_structure": "a calculated one from the Alexandria database"}, "values": {"anisotropy_constant_MJ_per_m3": -0.13, "anisotropy_energy_meV_per_magnetic_atom": -0.087, "easy_plane_at_right_angles_to": "c", "direction_is_clear_of_the_k_point_error": false, "orbital_moments_μB": {"spins along c": {"Mn": 0.024, "Ni": 0.067, "Rh1": -0.008, "Rh2": 0.042, "Rh3": 0.022, "Rh4": 0.033, "Rh5": 0.017}, "spins along [110]": {"Mn": 0.031, "Ni": 0.06, "Rh1": -0.012, "Rh2": 0.029, "Rh3": 0.028, "Rh4": 0.023, "Rh5": 0.021}}}, "ground_state": {"method": "r²SCAN", "program": "dft", "energy_above_hull_meV_per_atom": 27, "magnetic_order": "ferrimagnetic"}, "notes_on_the_results": {"notes": ["Spin–orbit coupling is added to the collinear state by second variation. In r²SCAN the spin moments within atomic spheres are Mn −3.68, Ni 0.95, Rh1 0.05, Rh2 0.69, Rh3 0.34, Rh4 0.24, Rh5 0.21 μB. The magnetic atoms are taken to be those of Mn and Ni.", "The spins come out lying in the plane at right angles to c. Along c they cost 0.087 meV per magnetic atom more, so K = −0.128 MJ/m³, to within about 0.082 from the k-points and how they are summed. K is too near its error, so which direction is easier isn't settled.", "In meV per magnetic atom, the energy along [110] less that along c is made of −0.0327 from spin–orbit coupling in second variation with smearing, −0.0546 from removing the smearing and +0.0005 from the dipolar fields between the atoms (without a sample's shape). Half the change in each element's spin–orbit energy is Mn −0.0036, Ni −0.0793, Rh +0.0321. That splits what two elements cause together equally between them, and would add up to the first part if second order were exact. Here the shares add up to −0.0508, which is far from it, so they are at best a rough guide to which element causes the anisotropy.", "Orbital moments are means over a site's atoms, projected on orthogonalised (Löwdin) atomic orbitals, in second variation, and positive where parallel to the atom's spin.", "The dipolar part is summed over the spin density of the run without spin–orbit coupling. It leaves out each atom's field on itself, taking an atom to be all the points that lie nearest to it.", "In its projected form, r²SCAN sees the spin density only along the direction that is being tested, so a tilt of the spins away from that direction has no exchange field.", "By the DFT code's own check, second variation's spin–orbit part may be off even in sign, through terms of higher order in the coupling or too coarse a k-mesh.", "The finest k-mesh has 1,960 points. The directions' energies are summed on it by tetrahedra, which have no smearing but converge more slowly with the k-mesh. The density, the spin and orbital moments and the elements' shares have a Gaussian smearing of 0.1 eV. The PAW data and the cutoff, of 528 eV, are the defaults of the DFT code."]}, "run_times": {"this_property": ["r²SCAN single point (16 atoms, 245 k-points, spin-polarised): 58 s on 8 vCPUs (Intel Xeon).", "NumPy and SciPy, dipolar sum over the spin density: 12 s on 8 vCPUs (Intel Xeon).", "r²SCAN single point with force-theorem magnetic anisotropy, continued from the converged state (16 atoms, 245 k-points, 1,960-point k-mesh for the non-self-consistent bands, spin-polarised): 13 min on 8 vCPUs (Intel Xeon).", "Together these used 1.8 vCPU-hours."]}}